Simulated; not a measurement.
{"formula": "Ag2CdSiSe4", "space_group": "I-42m", "property": "point defect", "of": {"defect": "Se on Si's site"}, "method": {"name": "HSE06 supercell at one k-point, with the atoms held where r²SCAN+rVV10 left them after a search in PBEsol, and corrected for its size", "program": "VASP 6.6.1, with our DFT code for the band gap and the permittivities, and pydefect 0.10.1 for the correction", "known_error": "This sort of defect wasn't checked systematically, but donors' levels deeper than 0.1 eV were 0.3 eV from measured ones on average, and anion vacancies' 0.5 eV."}, "notes": ["Charges from +2 to −2 were calculated, in a supercell of 48 atoms whose images lie 11.0 Å apart. There, at one mean-value k-point, away from Γ, VASP relaxed 18 defect structures with PBEsol, and then, with r²SCAN+rVV10, the best at each charge that the defect held. A relaxation stops, often at its first step in the second functional, once it is predicted to gain under 4 meV more in the first or 8 meV in the second, and that gain is counted. One that runs out of steps may have up to 50 meV left. The size correction (after Kumagai and Oba) uses a static permittivity of 9.1 to 10.7 by axis.", "Only the nearest neighbours are listed, so longer bonds may be left out.", "The remaining notes are on the crystal's structure and ground state.", "Another structure of this formula, one from our own calculations in space group I-4, lies 12 meV per atom below the crystal.", "r²SCAN+rVV10 puts Cu's and Ag's filled d levels too high, so such a compound's gap is typically 0.6 to 1.1 eV too narrow, and can close."], "caution": "Some of these results are doubtful; see the notes after them.", "structure": {"cell": {"a": 5.805, "c": 12.01}, "sites": [["Ag", "4d", 0, 0.5, 0.25], ["Cd", "2a", 0, 0, 0], ["Si", "2b", 0, 0, 0.5], ["Se", "8i", 0.2217, 0.2217, 0.3846]], "relaxed_in": "r²SCAN+rVV10", "starting_structure": "a calculated one, made by putting other elements into a structure from the Materials Project or the Crystallography Open Database and relaxing it with the learned potential PET-OMat"}, "values": {"host_band_gap_eV": 1.4, "stable_charges": [1, 0, -1], "transition_levels": [{"charges": "+1/0", "above_valence_band_eV": 0.14, "below_conduction_band_eV": 1.26}, {"charges": "0/-1", "above_valence_band_eV": 1.29, "below_conduction_band_eV": 0.11}]}, "ground_state": {"method": "r²SCAN+rVV10", "program": "our DFT code", "energy_above_hull_meV_per_atom": 30, "magnetic_order": "none"}, "notes_on_the_results": {"notes": ["VASP then ran HSE06 on four of the defect's structures and on the perfect cell, with the atoms held. Those are the states that were stable in r²SCAN or might become so, and the hybrid hasn't tested any other charge. The valence-band top is the perfect cell's highest level, moved by r²SCAN's step from its k-point to the true top, and the gap of 1.4 eV is HSE06's by our DFT code.", "As the Fermi level rises through the gap, the defect's charge goes from +1 to 0, then −1. (+1/0) lies 0.14 eV above the valence-band top and 1.26 eV below the conduction-band bottom. (0/−1) lies 1.29 eV above the valence-band top and 0.11 eV below the conduction-band bottom.", "Counting from the valence-band top, the study from r²SCAN+rVV10's energies, in the same gap, has (+1/0) at 0.27 eV; (0/−1) at 1.22 eV; (−1/−2) at 1.33 eV. Not all of that study's levels are settled.", "At a charge of +1, with one unpaired electron and 42% of the atoms' spin on two Se, it has 4 Se at 2.47 to 2.62 Å, where Si had 4 Se at 2.29 Å. At a charge of 0, it has 4 Se at 2.54 Å, where Si had 4 Se at 2.29 Å. At a charge of −1, with one unpaired electron and 73% of the atoms' spin on two Se, it has 4 Se at 2.50 to 2.98 Å, where Si had 4 Se at 2.29 Å, and lies 0.7 Å off the site.", "The level (0/−1) lies so near the conduction-band bottom that the charge −1 may not be stable."]}, "run_times": {"this_property": ["Our DFT code, r²SCAN single point, 2 runs (8 atoms): 8 s (200 k-points) and 9 s (75 k-points) on 4 vCPUs.", "Our DFT code, r²SCAN single point with band energies, 3 runs (8 atoms): from 7 s (5×5×5 k-mesh, bands at 4 k-points) to 16 s (147 k-points, bands at 71 k-points) on 4 vCPUs, summing to 34 s.", "Our DFT code, HSE06 single point with band energies (8 atoms, 75 k-points, bands at 2 k-points): 79 s on 16 vCPUs (Intel Xeon).", "Our DFT code, r²SCAN DFPT Γ-point phonons, permittivity and Born charges with their ground state (8 atoms, 147 k-points, 8×8×8 k-mesh for the density and further k-points of its own for the field's response): 8.8 min on 4 vCPUs (Intel Xeon Platinum 8259CL).", "pydefect, finite-size charge corrections, 20 runs: 1 to 5 s each on 4 vCPUs, summing to 51 s.", "Its runs, timed or not, include those on the perfect crystal, and the semilocal search for the defect's structures."]}}